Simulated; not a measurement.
{"film": "amorphous In–Ga–Zn oxide (In:Ga:Zn = 5:1:6)", "defect": "two H in an oxygen vacancy", "method": "Plane-wave PAW DFT in our DFT code, at the one k-point (¼, ¼, ¼) and at the film's own fixed lattice. r²SCAN found the structures, with the middle of a smooth cutoff at 330 eV in the searches and then at 540 eV. HSE06, DD-PBE0 and HISS are single points at those structures, at 510 eV. DD-PBE0 has 1/ε∞ = 0.256 of exact exchange, by the film's calculated ε∞, and HISS is a double range-separated hybrid. An even number of electrons was relaxed without spin, and then tested for a lower magnetic state in r²SCAN, but in the hybrids only at saddles with a narrow gap. \"HSE06, relaxed\" is no single point, but has each structure converged again in HSE06. At each charge DFT relaxed starting structures about the site, and for a full shell that stayed there a learned potential proposed more. The lowest form at the site was taken, which needn't be the lowest in the cell. Where hops were searched, it then settled, step by step, into any lower minimum that it reaches with its electrons kept, either over less than 0.2 eV or, if that minimum is no hop away, by a way no higher than its lowest hop. Values are for the settled form unless they say otherwise. At charge 0 only forms with both H on metals were searched, and others may lie lower. At +2, which was searched less widely, the pair is H₂, or one H on metal with a hydroxyl near it. A formation energy has the Fermi level at the conduction edge, counts O from ½O₂ and H from ½H₂ at rest, and has Kumagai and Oba's correction for a charge's images. A level (q/q′) is the Fermi level at which those charges tie. Levels are counted from the same method's conduction edge in the perfect cell, with its atoms at rest, so a negative one is in the gap and a positive one in the band. A hop moves an O or H by over 1.5 Å to another site, or changes what an H is bonded to. It keeps any trapped electrons at every minimum and saddle on its way, and in r²SCAN has a barrier back of at least 0.15 eV. Its barrier is r²SCAN's highest saddle over the start, with no zero-point energy or correction for images. Where it has several, those within 0.1 eV of that one were tested too, and some lower ones, as where its prefactor is large. Its rate adds the waiting time over any of them that lengthens the wait by a quarter or more in some method. An untested one may still be the slowest. A rate is along that one way, and counts no time in any minimum but the start. A hop's end may fall further. A single hop may be undone, so these aren't the activation energies of diffusion. Rates are from harmonic transition-state theory with quantum modes and no thermal expansion, times Skodje and Truhlar's tunnelling factor for a parabolic barrier. A prefactor is one saddle's rate divided by exp(−barrier/kT), so it includes the zero-point energy, which the barrier leaves out. Every method's rate has r²SCAN's prefactor, in which any other mode within 15 cm⁻¹ of zero counts as 15. A site that has no such form, as one that traps nothing, has no value. A hop is a site's lowest of its sort in r²SCAN, even where the defect would sooner ionise. A site has no value where none of that sort was converged, and may have none where its search suggests a lower one, so those that have one needn't be typical. Nor has it one in a method in which the hop is shallow, with a filled level at its start or a counted saddle over the conduction edge or within 0.3 eV of it. Two sites of a cell that give the same values, as where they lead to one form, count once. Each quantity is over the sites that have it in all the methods shown, and a method that lacks over a fifth of its sites isn't shown. Sites are grouped by the metals about the vacant site, the hydroxyl's O or the hydride, and for a level about the O that was taken out.", "film's_making": "The film is modelled by 7 cubic, periodic and stoichiometric cells of 162 atoms, with no surface and no hydrogen of their own. A learned potential cooled each from a melt, at 10 K/ps from 1,900 to 700 K, at no pressure. 1 more of this film's cells was dropped for beginning to crystallise. r²SCAN relaxed the cells to zero pressure, though a cube keeps a shear stress of about 1 GPa, and aged them: it put a vacancy (neutral, and +2) or a proton at each O, or a hydride beside each metal atom, relaxed, undid that and relaxed again, and kept any form that was over 0.04 eV lower with no O–O or metal–metal bond. A wider search can still find lower ones. A sputtered or ALD film isn't made so, and its structure may differ.", "known_errors": {"levels": "At 34 sites r²SCAN's search was repeated with twice the effort and another seed. Of their 60 forms, 49 kept their energy within 0.05 eV. Seven came out lower, by up to 0.4 eV (about 30% of r²SCAN's gap), and four higher, by up to 0.75. Forms in five compositions were relaxed again in cells eight times as large, in r²SCAN at the lower cutoff and with no new search. Some bare vacancies then gave their electrons to the band, and fell by 0.4 to 1.5 eV (30% of r²SCAN's gap or more), so the small cell can hold forms that a film wouldn't. They were all three neutral ones whose filled level lay within 0.3 eV of the conduction edge, three of 13 from there to 0.7, and seven of nine at +1 within 0.6, but none of 13 deeper forms. With electrons kept at the defect, 39 levels moved by 0.05 eV (root mean square; 4% of that gap), and 81 formation energies by 0.06, but 20 others, in which more than five atoms move over 0.5 Å, by 0.18 (15%). At the same structures, 16 r²SCAN levels differed in VASP by 0.04 eV, and 40 formation energies by 0.07 (root mean squares; 3 and 5% of the gap). From each method's conduction edge, 29 levels lay on average 0.57 eV higher in r²SCAN than in the RPA with G₀W₀'s edge, and 0.40 higher in HSE06 (19 and 14% of G₀W₀'s gap). DD-PBE0's and HISS's differed from the RPA's by 2 and 5% of it (root mean squares), though their gaps are 17% wider.", "hops": "At 34 sites r²SCAN's search was repeated with twice the effort and another seed. Of their 50 lowest barriers, 37 stayed within 0.05 eV. The rest moved by a median of 24%, and three several-fold, mostly as the defect began in another form. At the full cutoff and with opposite finite differences, 12 hops' r²SCAN prefactors moved by 0.08 of a decade (root mean square; 20%), but the harmonic approximation itself wasn't tested. Converged again in cells eight times as large, in r²SCAN at the lower cutoff, 61 barriers moved by 0.10 eV (root mean square; 12% of their mean), and most where the defect rearranges the film widely. Nine more had saddles whose filled level lay over r²SCAN's conduction edge or within 0.3 eV of it, and at least four of those ionised. Even with their electrons kept at the defect, the nine fell by 25% on average (17% in HSE06 at those structures), and two by over 75%. At the same structures, 31 r²SCAN barriers differed in VASP by 0.05 eV (root mean square; 6%). Against the RPA at the same structures, 36 barriers of defects with H were on average 12% lower in r²SCAN, and 7 to 8% in HSE06 and DD-PBE0, while HISS's scattered by 12%. For 24 of bare vacancies, the root mean square difference was 5% in HSE06 and DD-PBE0, 10% in r²SCAN and 14% in HISS."}, "lab_check": {"levels": "We found no measured thermodynamic level or formation energy of this defect in an amorphous film, so those and their trends with composition are unchecked. HSE06's gap of amorphous InGaZnO₄ is 21% under measured ones, and DD-PBE0's and HISS's are 8 to 9% over.", "hops": "We found no measured barrier or rate that is known to be this defect's, so these values are unchecked. Models of films' anneals and transistors' drift that were built on like calculations have missed their tests against measurements."}, "density_g/cm³": 6.14, "sites": "7 in 7 cells, each chosen at random, apart from its cell's others", "of_which_are_in_a_lower_form_of_their_cell,_to_which_the_defect_led,_and_needn't_be_typical": 1, "mean_gap_eV": {"r²SCAN": 1.07, "HSE06": 2.16, "DD-PBE0": 2.91, "HISS": 3.05, "HSE06, relaxed": 2.22}, "sites_that_trap_no_further_electrons_in_r²SCAN,_which_alone_searched_them": 0, "other_sites_by_their_stable_charge_at_the_conduction_edge,_before_any_hop": {"r²SCAN": {"+2": 7}, "HSE06": {"+2": 7}, "DD-PBE0": {"+2": 7}, "HISS": {"+2": 7}, "HSE06, relaxed": {"+2": 7}}, "sites_whose_lowest_way_out_found_in_r²SCAN_is_to_ionise,_by_charge": {"0": 1}, "the level (+2/0) from the conduction edge, in eV": {"sites": 7, "mean": {"r²SCAN": 0.94, "HSE06": 0.81, "DD-PBE0": 0.49, "HISS": 0.48, "HSE06, relaxed": 0.77}, "standard_deviation": {"r²SCAN": 0.2, "HSE06": 0.24, "DD-PBE0": 0.24, "HISS": 0.27, "HSE06, relaxed": 0.23}, "least": {"r²SCAN": 0.72, "HSE06": 0.54, "HISS": 0.15, "HSE06, relaxed": 0.5}, "most": {"r²SCAN": 1.22, "HSE06": 1.14, "DD-PBE0": 0.82, "HISS": 0.86, "HSE06, relaxed": 1.09}, "note": "At 1 of those 7 sites it rests on a form that is shallow in r²SCAN, with a filled level over the conduction edge or within 0.3 eV of it, and half or more of such forms ionised in a larger cell."}, "the level (+2/0) from the conduction edge once each charge has made the most downhill of its lowest few hops, if any, in eV": {"sites": 7, "mean": {"r²SCAN": 0.89, "HSE06": 0.75, "DD-PBE0": 0.43, "HISS": 0.41, "HSE06, relaxed": 0.72}, "standard_deviation": {"r²SCAN": 0.25, "HSE06": 0.29, "DD-PBE0": 0.3, "HSE06, relaxed": 0.29}, "least": {"r²SCAN": 0.54, "HSE06": 0.35, "DD-PBE0": 0.03, "HISS": 0.08, "HSE06, relaxed": 0.33}, "most": {"r²SCAN": 1.22, "HSE06": 1.14, "DD-PBE0": 0.82, "HISS": 0.86, "HSE06, relaxed": 1.09}, "note": "At 1 of those 7 sites it rests on a form that is shallow in r²SCAN, with a filled level over the conduction edge or within 0.3 eV of it, and half or more of such forms ionised in a larger cell."}, "the formation energy at charge +2, in eV": {"sites": 7, "mean": {"r²SCAN": 1.63, "HSE06": 1.74, "DD-PBE0": 2.39, "HISS": 2.62, "HSE06, relaxed": 1.81}, "standard_deviation": {"r²SCAN": 0.44, "HSE06": 0.53, "DD-PBE0": 0.54, "HISS": 0.67, "HSE06, relaxed": 0.52}, "least": {"r²SCAN": 0.92, "HSE06": 0.88, "DD-PBE0": 1.52, "HISS": 1.51, "HSE06, relaxed": 0.93}, "most": {"r²SCAN": 2.16, "HSE06": 2.38, "DD-PBE0": 3.04, "HISS": 3.37, "HSE06, relaxed": 2.43}}, "the formation energy at charge 0, in eV": {"sites": 7, "mean": {"r²SCAN": 3.51, "HSE06": 3.36, "DD-PBE0": 3.37, "HISS": 3.58, "HSE06, relaxed": 3.36}, "most": {"r²SCAN": 3.89, "HSE06": 3.77, "DD-PBE0": 3.77, "HISS": 4.02, "HSE06, relaxed": 3.76}, "note": "At 1 of those 7 sites it rests on a form that is shallow in r²SCAN, with a filled level over the conduction edge or within 0.3 eV of it, and half or more of such forms ionised in a larger cell."}, "the energy of filling the same site's vacancy from H₂, from charge 0 to 0, for each H and with electrons at the conduction edge, in eV": {"sites": 6, "mean": {"r²SCAN": 0.19, "HSE06": 0.24, "DD-PBE0": 0.23, "HISS": 0.17, "HSE06, relaxed": 0.24}, "standard_deviation": {"r²SCAN": 0.18, "HSE06": 0.2, "DD-PBE0": 0.2, "HISS": 0.24, "HSE06, relaxed": 0.2}, "least": {"HSE06": -0.09, "HSE06, relaxed": -0.1}, "most": {"r²SCAN": 0.41, "HSE06": 0.48, "DD-PBE0": 0.47, "HISS": 0.47, "HSE06, relaxed": 0.48}}, "the energy of filling the same site's vacancy from H₂, from charge +2 to 0, for each H and with electrons at the conduction edge, in eV": {"sites": 6, "mean": {"r²SCAN": 0.52, "HSE06": 0.37, "DD-PBE0": 0.03, "HISS": -0.03, "HSE06, relaxed": 0.33}, "standard_deviation": {"r²SCAN": 0.14, "HSE06": 0.17, "DD-PBE0": 0.18, "HISS": 0.23, "HSE06, relaxed": 0.17}, "least": {"r²SCAN": 0.3, "HSE06, relaxed": 0.09}, "most": {"r²SCAN": 0.7, "HSE06": 0.54, "HSE06, relaxed": 0.51}}, "the barrier of the lowest hop found at charge 0 (H moves among the metals), in eV": {"sites": 6, "mean": {"r²SCAN": 0.69, "HSE06": 0.7, "DD-PBE0": 0.7, "HISS": 0.71, "HSE06, relaxed": 0.7}, "standard_deviation": {"r²SCAN": 0.46, "HSE06": 0.49, "DD-PBE0": 0.49, "HISS": 0.54, "HSE06, relaxed": 0.48}, "least": {"r²SCAN": 0.19, "DD-PBE0": 0.2, "HISS": 0.14}, "most": {"r²SCAN": 1.41, "HSE06": 1.57, "DD-PBE0": 1.57, "HISS": 1.74, "HSE06, relaxed": 1.57}}, "log10 of the rate per second of the lowest hop found at charge 0 (H moves among the metals), at 100 °C": {"sites": 6, "mean": {"r²SCAN": 3.8, "HSE06": 3.7, "DD-PBE0": 3.7, "HISS": 3.5, "HSE06, relaxed": 3.6}, "standard_deviation": {"r²SCAN": 6.3, "HSE06": 6.5, "DD-PBE0": 6.6, "HISS": 7.1, "HSE06, relaxed": 6.5}}, "log10 of the rate per second of the lowest hop found at charge 0 (H moves among the metals), at 250 °C": {"sites": 6, "mean": {"r²SCAN": 6.5, "HSE06": 6.3, "DD-PBE0": 6.3, "HISS": 6.2, "HSE06, relaxed": 6.3}, "standard_deviation": {"r²SCAN": 4.5, "HSE06": 4.7, "DD-PBE0": 4.7, "HISS": 5.0, "HSE06, relaxed": 4.6}}, "log10 of the rate per second of the lowest hop found at charge 0 (H moves among the metals), at 400 °C": {"sites": 6, "mean": {"r²SCAN": 7.9, "HSE06": 7.8, "DD-PBE0": 7.8, "HISS": 7.7, "HSE06, relaxed": 7.8}, "standard_deviation": {"r²SCAN": 3.5, "HSE06": 3.6, "DD-PBE0": 3.6, "HISS": 3.9, "HSE06, relaxed": 3.6}}, "the barrier of the lowest hop found at charge 0 (from two H on metals to one H on metal and a hydroxyl), in eV": {"sites": 6, "mean": {"HSE06": 1.31, "DD-PBE0": 1.33, "HISS": 1.51, "HSE06, relaxed": 1.31}, "standard_deviation": {"HSE06": 0.23, "DD-PBE0": 0.23, "HISS": 0.24, "HSE06, relaxed": 0.22}, "least": {"HSE06": 1.06, "DD-PBE0": 1.08, "HISS": 1.26, "HSE06, relaxed": 1.06}, "most": {"HSE06": 1.65, "DD-PBE0": 1.67, "HISS": 1.83, "HSE06, relaxed": 1.66}, "note": "In r²SCAN the hop is shallow at 2 of them, where a larger cell would probably lower its barrier."}, "log10 of the rate per second of the lowest hop found at charge 0 (from two H on metals to one H on metal and a hydroxyl), at 100 °C": {"sites": 6, "mean": {"HSE06": -3.2, "DD-PBE0": -3.4, "HISS": -5.9, "HSE06, relaxed": -3.1}, "standard_deviation": {"HSE06": 3.3, "DD-PBE0": 3.2, "HISS": 3.0, "HSE06, relaxed": 3.3}}, "log10 of the rate per second of the lowest hop found at charge 0 (from two H on metals to one H on metal and a hydroxyl), at 250 °C": {"sites": 6, "mean": {"HSE06": 1.6, "DD-PBE0": 1.4, "HISS": -0.4, "HSE06, relaxed": 1.6}, "standard_deviation": {"HSE06": 2.2, "DD-PBE0": 2.2, "HISS": 2.0, "HSE06, relaxed": 2.2}}, "log10 of the rate per second of the lowest hop found at charge 0 (from two H on metals to one H on metal and a hydroxyl), at 400 °C": {"sites": 6, "mean": {"HSE06": 4.2, "DD-PBE0": 4.1, "HISS": 2.7, "HSE06, relaxed": 4.3}, "standard_deviation": {"HSE06": 1.7, "DD-PBE0": 1.7, "HISS": 1.5, "HSE06, relaxed": 1.7}}, "the barrier of the lowest hop found at charge 0 (from two H on metals to H₂), in eV": {"sites": 4, "mean": {"HSE06": 1.48, "DD-PBE0": 1.51, "HISS": 1.71, "HSE06, relaxed": 1.48}, "standard_deviation": {"HSE06": 0.19, "DD-PBE0": 0.19, "HISS": 0.26, "HSE06, relaxed": 0.19}, "least": {"HSE06": 1.34, "DD-PBE0": 1.36, "HISS": 1.43, "HSE06, relaxed": 1.35}, "most": {"HSE06": 1.76, "DD-PBE0": 1.78, "HISS": 2.05, "HSE06, relaxed": 1.75}, "note": "In r²SCAN the hop is shallow at 1 of them, where a larger cell would probably lower its barrier."}, "log10 of the rate per second of the lowest hop found at charge 0 (from two H on metals to H₂), at 100 °C": {"sites": 4, "mean": {"HSE06": -5.5, "DD-PBE0": -5.8, "HISS": -8.5, "HSE06, relaxed": -5.4}, "standard_deviation": {"HSE06": 2.6, "DD-PBE0": 2.7, "HISS": 3.7, "HSE06, relaxed": 2.6}}, "log10 of the rate per second of the lowest hop found at charge 0 (from two H on metals to H₂), at 250 °C": {"sites": 4, "mean": {"HSE06": -0.1, "DD-PBE0": -0.3, "HISS": -2.2, "HSE06, relaxed": 0.0}, "standard_deviation": {"HSE06": 1.9, "DD-PBE0": 1.9, "HISS": 2.7, "HSE06, relaxed": 1.9}}, "log10 of the rate per second of the lowest hop found at charge 0 (from two H on metals to H₂), at 400 °C": {"sites": 4, "mean": {"HSE06": 3.0, "DD-PBE0": 2.8, "HISS": 1.3, "HSE06, relaxed": 3.0}, "standard_deviation": {"HSE06": 1.5, "DD-PBE0": 1.6, "HISS": 2.1, "HSE06, relaxed": 1.5}}}